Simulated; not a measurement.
{"formula": "InPuVCl6", "space_group": "P-31c", "property": "refractive index and optical absorption", "method": {"name": "r²SCAN+U+rVV10 by independent particles, moved to HSE06's gap, without excitons, local fields, phonons or spin–orbit coupling", "program": "dft", "known_error": "We have no test on magnets, and in our tests on 54 other crystals with direct gaps over 1.2 eV, it missed the refractive index measured below the gap by 3% on average."}, "notes": ["Spin–orbit coupling, which is left out, splits a partly filled f shell, and may change the gap and this spectrum markedly.", "The onsets share the error of HSE06's gap. We have no test on such magnets, and in our tests on four magnetic dioxides of actinides HSE06 missed the measured gap by 0.3 eV on average.", "The remaining notes are on the crystal's structure and ground state.", "A partly filled 5f shell has several states in r²SCAN, and a calculation can end in one that is up to 0.1 eV per atom above the lowest, with another gap and another ranking of the magnetic orders.", "r²SCAN puts the filled 5f levels of plutonium too high and the empty ones too low, so the real gap may be much wider than r²SCAN's, as it was by 1.5 to 2 eV in our tests of three dioxides.", "With spin–orbit coupling a gap in r²SCAN+U+rVV10 is usually too narrow, so it needn't be nearer the real one than the gap without.", "r²SCAN+U+rVV10 can choose the wrong magnetic order, or give one to a crystal that really has none."], "caution": "Some of these results are doubtful; see the notes after them.", "values": {"refractive_index_at_long_wavelengths": 1.84, "electronic_permittivity": 3.38, "refractive_index_at_589_nm": 1.9, "refractive_index_at_589_nm_by_polarisation": {"across c": 1.91, "along c": 1.86}, "birefringence_at_long_wavelengths": 0.044, "birefringence_at_589_nm": 0.074, "abbe_number": null, "onset_of_direct_absorption_at_1_per_μm_eV": 2.74, "onset_above_band_gap_eV": 0.09, "onset_of_direct_absorption_at_10_per_μm_eV": 2.9, "direct_absorption_at_589_nm_per_μm": 0, "efficiency_of_an_ideal_solar_cell_0.5_μm_thick_by_direct_absorption_percent": 6.8}, "structure": {"cell": {"a": 6.792, "c": 13.352}, "sites": [["In", "2b", 0, 0, 0], ["Pu", "2c", "1/3", "2/3", 0.25], ["V", "2d", "2/3", "1/3", 0.25], ["Cl", "12i", 0.0256, 0.379, 0.6402]], "relaxed_in": "r²SCAN+U+rVV10 (U = 1 eV on V)", "starting_structure": "a calculated one from the Alexandria database"}, "ground_state": {"method": "r²SCAN+U+rVV10", "program": "dft", "energy_above_hull_meV_per_atom": 66, "magnetic_order": "antiferromagnetic"}, "notes_on_the_results": {"notes": ["Every transition is moved up by 1.54 eV, which makes the least direct gap 2.67 eV, as in HSE06. That is also its band gap, to within 0.02 eV.", "The transition across r²SCAN+U+rVV10's least direct gap is forbidden or nearly so: its Kane energy 2|p|²/m is under 0.01 eV. The first transition at that point whose mean Kane energy is 1 eV or more lies 3.01 eV higher.", "Some polarisation reaches 1 per μm at 2.69 eV, and at 2.83 eV all of them do, a spread of 0.14 eV. By axis, it is first reached at 2.74 eV across c and 2.75 eV along c.", "Up to 10 eV, the mean ε₂, smoothed by 0.1 eV, has peaks of 0.64 at 2.9 eV, 0.22 at 3.9 eV, 3.4 at 6.1 eV and 4.4 at 9.0 eV.", "The mean index rises by 0.0698 from 656 to 486 nm, for an Abbe number of 12.8, which doesn't count, since the crystal absorbs at or near those wavelengths.", "Sunlight (AM1.5G) offers 4.5 mA/cm² above the band gap of 2.65 eV, of which a film 500 nm thick on a mirror, with no reflection at its front, absorbs 3.1. With only the radiative loss of a perfect absorber with that gap, a film's efficiency would be 6.8%. That is as uncertain as the absorption near the edge.", "The shift exceeds the gap that it corrects, so the strength of the absorption near the edge is uncertain. Where that absorption is strong, the index is uncertain too, even at long wavelengths. In a magnet one shift for all transitions is crude, and those within an ion's own shell, which colour many such crystals, are missing. Its magnetic order, with its orbitals, has less symmetry than the given structure, and so adds to any difference between polarisations. Domains, or warmth, would average that part out. With Pu, spin–orbit coupling could lower the edge by anything from almost nothing to about 1.2 eV, and no value from this spectrum is corrected for that. If p, d or f levels of Pu form a band edge, spin–orbit coupling mixes them, which can brighten a weak or forbidden transition, though not one that parity forbids, and can shrink the spread between polarisations. r²SCAN+U+rVV10 misplaces the f levels of Pu, so the transitions from or to them are unreliable.", "The order of its spins splits polarisations that the given structure makes alike, so the spread of the onsets is unsure, and the birefringence may owe something to that order.", "The remaining notes are on the crystal's structure and ground state.", "The ground state's moments on plutonium are the spins alone, without the orbital moments that spin–orbit coupling brings. The real moments on plutonium, and their order, may be quite different, or they may vanish.", "In its magnetic order, a distortion strains the crystal by up to 0.7% and shifts atoms by up to 0.03 Å, which is averaged out in the structure that is given.", "The ground state's band edges weren't searched for again with spin–orbit coupling, so its gap with that may be too wide."]}, "run_times": {"this_property": ["HSE06 single point with band energies, 2 runs (36 atoms, 6 k-points, bands at 7 k-points, spin-polarised): 25 to 28 min each on 32 vCPUs (Intel Xeon).", "PBEsol+U single point, 2 runs (36 atoms, 4 k-points, spin-polarised): 2.3 to 2.7 min each on 4 vCPUs (Intel Xeon).", "PBEsol+U search for the lowest filling of the orbitals (36 atoms, 4 k-points, spin-polarised, light settings): 3.6 min on 16 vCPUs (Intel Xeon).", "r²SCAN+U+rVV10 single point with independent-particle optics (36 atoms, 54 k-points, 254 empty bands, k·p interpolation between the k-points, spin-polarised): 76 min on 32 vCPUs (Intel Xeon).", "r²SCAN+U+rVV10 single point with independent-particle optics (36 atoms, 54 k-points, 1 k-point for the optics, 124 empty bands, spin-polarised): 4.9 min on 16 vCPUs (Intel Xeon).", "Together these used 71 vCPU-hours."]}}